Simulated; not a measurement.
{"formula": "NpAs", "space_group": "Fm-3m", "property": "Raman spectrum", "method": {"name": "harmonic modes at Γ, from force constants by displacements in r²SCAN", "program": "The DFT code, with our own scripts for the modes and their symmetries", "known_error": "In our tests on 8 metals, half of 23 measured Raman lines were met within 2.1%, but three were 13 to 15% off."}, "notes": ["The magnetic order has less symmetry than the atoms, and the modes are averaged over its domains, so any splitting that it causes is left out.", "Scattering by magnons is left out.", "The k-points can move a metal's low modes far: in our tests a denser mesh raised one by half in one metal, and made a large imaginary one real in another.", "The vibrations are calculated without spin–orbit coupling, which can shift them with such heavy atoms.", "We haven't tested the vibrations of any compound of Np, Pu, Am or Cm against measurement.", "The remaining notes are on the crystal's structure and ground state.", "A partly filled 5f shell has several states in r²SCAN, and a calculation can end in one that is up to 0.1 eV per atom above the lowest, with another gap and another ranking of the magnetic orders. In our tests, r²SCAN's volumes for metals with moments on uranium, plutonium or americium ran from 6% too small to 15% too large.", "The ground state's moments on neptunium are the spins alone, without the orbital moments that spin–orbit coupling brings. The real moments on neptunium, and their order, may be quite different, and in many such metals they vanish.", "DFT can miss strong correlation in the 5f bands of neptunium, so the real states at the Fermi level may be quite different.", "r²SCAN can give a metal moments that are too large, or that the real one lacks, and can choose the wrong order."], "caution": "Some of these results are doubtful; see the notes after them.", "structure": {"cell": {"a": 5.942}, "sites": [["Np", "4a", 0, 0, 0], ["As", "4b", 0.5, 0.5, 0.5]], "relaxed_in": "r²SCAN", "starting_structure": "a measured one from the Crystallography Open Database"}, "values": {"lines_allowed_by_symmetry": 0, "strongest_line_cm-1": null, "strongest_line_percent_of_area": null, "strongest_line_efficiency_1e-9_per_cm_per_sr": 0, "total_efficiency_1e-9_per_cm_per_sr": 0, "lines": [], "optical_modes_by_where_symmetry_allows_them": {"infrared": "T1u"}}, "ground_state": {"method": "r²SCAN", "program": "dft", "energy_above_hull_meV_per_atom": 0, "magnetic_order": "ferromagnetic", "kind_of_order_is_decided_in_this_method": false}, "notes_on_the_results": {"notes": ["There is no first-order Raman line. Weaker scattering by pairs of phonons isn't calculated.", "Its harmonic spectrum, by frozen waves, isn't settled, since shifts of the atoms by about 0.003 Å changed the energy or the moments by more than harmonic forces allow. So its stability isn't known, and the same may have spoilt the numbers here.", "The remaining notes are on the crystal's structure and ground state.", "Its volume ends 6% larger than in the measured structure from which it began, which is beyond the usual error.", "A distortion to a lower symmetry strains the crystal by up to 0.7%, which is averaged out in the structure that is given.", "Spin–orbit coupling takes the ground state's density of states at the Fermi level from 0.24 to 0.29 per eV per atom."]}, "run_times": {"this_property": ["r²SCAN finite-difference Γ-point phonons with their ground state (2 atoms, 16×16×16 k-mesh, spin-polarised): 93 s on 16 vCPUs (Intel Xeon)."]}}